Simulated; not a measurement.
{"formula": "TlYSeS", "space_group": "P6_3mc", "property": "electric field gradients and quadrupole couplings", "method": {"name": "r²SCAN+rVV10", "program": "dft", "known_error": "In our tests on 74 crystals, 83 quadrupole couplings of various elements lay typically 10% from the measured ones, and within 25% four times in five, though small ones can be far off."}, "notes": ["The gradients are for atoms at rest. Vzz is the tensor's principal value of largest size. A coupling is the size of eQVzz/h, for the isotope's tabulated quadrupole moment Q (Stone, IAEA, INDC(NDS)-0833, 2021).", "Spin–orbit coupling is left out, which can move the gradients at and beside Tl. In our tests it moved some heavy elements' by next to nothing, and Bi's in Bi₂Se₃ by over half.", "We haven't compared a gradient at Tl with measurement, so the known error doesn't cover it.", "The remaining notes are on the crystal's structure and ground state.", "The gap in r²SCAN+rVV10 is typically 20 to 30% too narrow, by our tests.", "With spin–orbit coupling a gap in r²SCAN+rVV10 is usually too narrow, so it needn't be nearer the real one than the gap without."], "structure": {"cell": {"a": 4.057, "c": 15.222}, "sites": [["Tl", "2b", "1/3", "2/3", 0], ["Y", "2a", 0, 0, 0.2448], ["Se", "2b", "1/3", "2/3", 0.3537], ["S", "2b", "1/3", "2/3", 0.651]], "relaxed_in": "r²SCAN+rVV10", "starting_structure": "a calculated one from the Open Quantum Materials Database"}, "values": {"sites": {"Tl": {"Vzz_1e21_V_per_m2": -7.92, "asymmetry": 0.0}, "Y": {"Vzz_1e21_V_per_m2": 1.41, "asymmetry": 0.0}, "Se": {"Vzz_1e21_V_per_m2": 3.05, "asymmetry": 0.0}, "S": {"Vzz_1e21_V_per_m2": 0.69, "asymmetry": 0.0, "Vzz_axis": "along c", "isotope": "33S", "quadrupole_coupling_size_MHz": 1.16, "highest_NQR_line_MHz": 0.58}}}, "ground_state": {"method": "r²SCAN+rVV10", "program": "dft", "energy_above_hull_meV_per_atom": 5, "magnetic_order": "none"}, "notes_on_the_results": {"notes": ["By Löwdin's projections, S's p orbital along the axis of Vzz holds 1.58 electrons, and the two across it 1.61 each on average. These counts move charge from anions to cations, so they compare only between sites with like neighbours, and to about 0.03 electron. In our tests an imbalance of under 0.2 electron followed the gradient poorly."]}, "run_times": {"this_property": ["r²SCAN+rVV10 single point with electric field gradients (8 atoms, 243 k-points): 29 s on 4 vCPUs (Intel Xeon).", "r²SCAN+rVV10 single point (8 atoms, 243 k-points): 36 s on 4 vCPUs (Intel Xeon).", "Together these used 4.3 vCPU-minutes."]}}